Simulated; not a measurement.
{"formula": "InSe3", "space_group": "P1", "property": "surface energy and band edges", "of": {"face": "(0 1 0)", "terminations": ["Se, with Se at 1.08 Å and InSe at 1.59 Å beneath it as cut", "Se, with Se at 0.73 Å and Se at 1.26 Å beneath it as cut"]}, "method": {"name": "r²SCAN+rVV10 on a slab", "program": "dft"}, "notes": ["The cut breaks no bond between nearest neighbours.", "The slab's two sides differ, so its energy and stress are their means, and any pair of numbers is in the order of the terminations.", "The slab is bare and stoichiometric. A learned potential (PET-OMat) chose its cut."], "caution": "Some of these results are doubtful; see the notes after them.", "values": {"mean_surface_energy_J_per_m2": null, "ionisation_energy_eV": null, "electron_affinity_eV": null}, "structure": {"cell": {"a": 4.08, "b": 6.962, "c": 8.953, "alpha": 69.69, "beta": 78.94, "gamma": 77.81}, "sites": [["In", "1a", 0, 0, 0], ["In", "1a", 0.4384, 0.7102, 0.3878], ["Se", "1a", 0.03, 0.6368, 0.2178], ["Se", "1a", 0.0359, 0.0206, 0.7051], ["Se", "1a", 0.2864, 0.4695, 0.6763], ["Se", "1a", 0.3289, 0.1021, 0.3473], ["Se", "1a", 0.3964, 0.2156, 0.0603], ["Se", "1a", 0.8138, 0.7211, 0.724]], "relaxed_in": "r²SCAN+rVV10", "starting_structure": "a calculated one from the Alexandria database", "slab": {"atoms": 24, "thickness_A": 19.3, "surface_cell": {"a": 4.08, "b": 8.95, "gamma": 101.1}}}, "ground_state": {"method": "r²SCAN+rVV10", "program": "dft", "energy_above_hull_meV_per_atom": 63, "magnetic_order": "none"}, "notes_on_the_results": {"notes": ["As cut, the slab has an electric field inside, from a polar cut or from charge that passes between its sides, and it wasn't relaxed. Another termination of this face needn't have one. Such a field tilts a slab's levels, and makes its energy depend on its thickness. So its figures are unreliable, and none is given as a value.", "The remaining notes are on the crystal's structure and ground state.", "At its size, the gap in r²SCAN+rVV10 is typically 20 to 40% too narrow, by our tests, and can be under half the real one."], "on_the_method": {"known_error": "None applies, since it gives no value."}}, "run_times": {"this_property": ["The learned potential PET-OMat, first guess at the structure, which DFT may not use (8 atoms): 14 s on 4 vCPUs (AMD EPYC).", "The learned potential PET-OMat, screening and relaxations of candidate slabs, 2 runs (at most 128 atoms): 1.7 min (1 face) and 5.5 min (13 faces) on 16 vCPUs (AMD EPYC).", "r²SCAN+rVV10 single point, 9 runs: from 9 s (16 atoms, 36 k-points) to 3.5 min (64 atoms, 42 k-points, cell with vacuum) on 16 vCPUs (AMD EPYC), summing to 10 min.", "r²SCAN+rVV10 single point (8 atoms, 60 k-points): 10 s on 4 vCPUs (AMD EPYC).", "r²SCAN+rVV10 relaxation in a fixed cell, 2 runs (cell with vacuum): 68 s (48 atoms, 4 k-points, 8 steps) and 3.4 min (64 atoms, 9 k-points, 9 steps) on 16 vCPUs (AMD EPYC).", "r²SCAN+rVV10 single point with band energies (64 atoms, 16 k-points, bands at 17 k-points, cell with vacuum): 2.9 min on 16 vCPUs (AMD EPYC).", "r²SCAN+rVV10 single point with band energies, 2 runs (8 atoms, bands at 1 k-point): 7 s (30 k-points) and 14 s (84 k-points) on 4 vCPUs (AMD EPYC).", "HSE06 single point with band energies (8 atoms, 84 k-points, bands at 5 k-points): 49 s on 16 vCPUs (AMD EPYC).", "HSE06 single point (48 atoms, 4 k-points, cell with vacuum): 2.3 min on 16 vCPUs (AMD EPYC).", "Together these used 7.5 vCPU-hours.", "These runs were for 2 cuts of its faces together."]}}